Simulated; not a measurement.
{"material": "amorphous Si₃₀Te₅₀Se₂₀", "nominal_atomic_percent": {"Se": 20.0, "Si": 30.0, "Te": 50.0}, "how_its_cells_were_made": "A learned potential (a NEP) cooled 6 melts of about 100 atoms (starting temperature 1200 K) at 0.7 K/ps, under 0.3 GPa, and another, PET-MAD, annealed them. VASP, in r²SCAN+rVV10 without spin, then relaxed each glass's atoms and volume at 0 K. The melts were cooled under a load, which was chosen to bring six trial glasses near their measured densities. So fast a quench leaves more disorder than a real glass has, and the composition may really crystallise or unmix.", "cell": "Number 5 of 6. One cell's values scatter about the glass's.", "atoms_in_the_cell": {"Se": 20, "Si": 30, "Te": 50}, "structure": {"method": "A learned potential's quench, last relaxed in r²SCAN+rVV10 by our DFT code.", "cubic_cell_side_angstrom": 15.186, "positions_angstrom": {"Se": [[5.29, 15.11, 0.95], [10.3, 8.04, 1.16], [6.4, 8.56, 15.17], [4.74, 11.43, 1.45], [6.35, 12.86, 5.88], [0.35, 11.18, 9.32], [5.4, 7.2, 12.08], [8.21, 10.59, 3.45], [4.88, 9.42, 4.78], [1.25, 3.51, 0.67], [2.77, 12.54, 4.48], [6.98, 13.91, 12.79], [7.6, 9.78, 7.11], [1.67, 8.82, 11.53], [10.54, 4.48, 1.22], [3.99, 3.22, 13.2], [3.41, 6.43, 15.18], [4.35, 10.73, 13.21], [8.84, 6.05, 13.32], [13.05, 2.08, 1.54]], "Si": [[0.42, 10.76, 11.59], [7.98, 12.68, 2.49], [6.04, 9.21, 13.0], [11.39, 13.7, 9.59], [6.74, 10.7, 5.19], [3.6, 3.44, 7.78], [4.14, 1.36, 2.36], [8.6, 5.47, 6.93], [4.57, 11.66, 11.14], [3.66, 10.75, 3.35], [11.43, 2.73, 0.01], [12.64, 2.39, 7.19], [4.78, 13.63, 4.39], [1.8, 1.72, 2.05], [13.12, 0.04, 7.43], [5.71, 13.3, 2.29], [10.43, 6.21, 14.91], [6.82, 12.22, 11.23], [12.38, 7.73, 2.07], [8.02, 14.97, 11.03], [9.47, 3.26, 7.12], [5.98, 3.48, 7.85], [9.49, 8.47, 6.83], [1.99, 9.56, 9.38], [3.33, 4.16, 0.02], [13.94, 0.34, 0.33], [0.11, 8.9, 3.76], [2.39, 3.86, 11.66], [10.28, 14.24, 0.99], [5.53, 6.64, 14.29]], "Te": [[12.64, 13.39, 0.77], [12.75, 3.44, 13.19], [11.73, 9.57, 6.77], [11.03, 2.62, 5.24], [1.68, 7.88, 7.48], [6.16, 5.51, 6.37], [7.09, 4.12, 10.06], [0.35, 9.89, 6.07], [4.47, 0.88, 4.82], [9.56, 1.08, 14.83], [12.89, 7.01, 6.99], [3.12, 5.18, 9.57], [10.77, 14.25, 7.23], [1.18, 1.83, 10.69], [7.53, 1.65, 6.98], [0.64, 2.24, 4.29], [13.78, 14.51, 9.76], [13.18, 9.98, 2.87], [13.76, 0.81, 13.08], [1.09, 14.77, 0.97], [11.07, 3.1, 9.06], [11.95, 12.23, 12.7], [7.56, 13.39, 9.13], [13.7, 10.1, 13.08], [14.57, 4.73, 9.91], [6.54, 1.77, 11.37], [1.96, 9.39, 2.12], [11.23, 11.27, 10.16], [13.85, 0.25, 4.03], [2.95, 4.41, 5.6], [8.05, 10.08, 11.77], [12.44, 6.1, 4.07], [10.48, 15.14, 11.48], [12.38, 6.62, 13.43], [5.0, 3.69, 1.88], [0.62, 5.31, 12.61], [9.48, 14.5, 3.38], [14.55, 4.05, 7.0], [2.65, 1.19, 8.42], [9.32, 6.82, 4.85], [9.25, 6.97, 8.86], [1.24, 12.76, 12.85], [13.77, 7.34, 9.69], [14.81, 13.95, 6.13], [3.14, 13.74, 11.11], [14.1, 6.63, 0.54], [0.05, 6.37, 3.53], [7.12, 4.73, 14.77], [4.38, 10.21, 9.07], [8.99, 12.2, 0.24]]}}, "density": {"method": "The volume that VASP's r²SCAN+rVV10 gave after the learned potential's quench.", "known_error": "It was about 4% under the measured density in 32 chalcogenide glasses and films.", "g_per_cm3": 4.17}, "thermal_conductivity": {"method": "Calculated by the harmonic theory of Allen and Feldman, in r²SCAN+rVV10 without spin, by our plane-wave PAW DFT code. That relaxed the cell's atoms again at its volume, to 0.003 eV/Å, and found its force constants by perturbation theory, at 300 eV and Γ. They were interpolated to 4×4×4 wavevectors. The long-ranged forces of the Born charges are left out in this cell, where the filled and empty levels at that k-point, which may be a defect's, lie within 0.5 eV, and the levels there are smeared by 0.05 eV. A mode's diffusivity sums its couplings to the others by the heat flux, and we gave that sum's delta function a Gaussian's standard deviation of 0.37 meV, which is four spacings of the lower half of the modes. The modes have Bose–Einstein statistics, and the structure is frozen at every temperature. Anharmonicity, the long free paths of sound waves, any electrons' heat and a film's interfaces are left out.", "known_error": "It usually reads low, and it failed its check on changes. For about 35 chalcogenide glasses and films at room temperature, it gave a median of about 0.75 of the measured value, and 0.6 to 1.15 for eight in ten. Most bulk selenides read about 0.7, as did Ge₂Sb₂Te₅, the best-measured film, while one laboratory's films and two Te-rich glasses mostly read high. It followed the changes among bulk Ge–Ga–Se glasses, but among like tellurides it did worse than assuming none. Other temperatures are unchecked, and many such glasses soften or crystallise below 600 K.", "at_300_k_w_per_m_k": 0.12, "along_x_y_and_z_at_300_k_w_per_m_k": [0.139, 0.121, 0.099], "by_temperature_w_per_m_k": {"100 K": 0.108, "150 K": 0.114, "200 K": 0.117, "250 K": 0.119, "300 K": 0.12, "400 K": 0.121, "500 K": 0.121, "600 K": 0.122}}, "run_times": ["r²SCAN+rVV10 relaxation, perturbation theory and Allen–Feldman sums in our DFT code (100 atoms): 995 s on 16 vCPUs (AMD EPYC)."]}